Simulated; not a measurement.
{"formula": "Sr2PdAu3Bi4", "space_group": "P-4m2", "property": "Bader charges", "method": {"name": "r²SCAN+rVV10, with Bader's analysis of the density", "program": "our DFT code", "known_error": "In our tests on over 100 crystals, our DFT code's and VASP's mean charges of an element differed by 0.01 e in the median, and by about 0.3 e at most, in perchlorates, where our DFT code's match a calculation with all the electrons."}, "notes": ["Sites are numbered by element in the order of the structure's list, and are given only where an element's atoms differ by 0.05 e or more.", "A Bader charge is not an oxidation state: in a salt it's usually smaller, and in an alloy it also counts how the atoms share the space.", "Our own script averages the atoms' charges, and gives any maximum of the density on a bond between two like atoms of a non-metal or metalloid to those atoms.", "Electrons between the atoms, as in an electride, count as an atom's unless the density has a maximum there.", "The values leave out spin–orbit coupling."], "values": {"mean_charges_e": {"Sr": 1.46, "Pd": -0.56, "Au": -0.86, "Bi": 0.06}, "charges_of_unlike_sites_e": {"Au1": -0.73, "Au2": -0.93, "Bi1": 0.11, "Bi2": 0.12, "Bi3": 0.0}, "mean_basin_volumes_Å3": {"Sr": 21.5, "Pd": 23.7, "Au": 28.9, "Bi": 29.3}}, "structure": {"cell": {"a": 4.807, "c": 11.72}, "sites": [["Sr", "2g", 0, 0.5, 0.23], ["Pd", "1a", 0, 0, 0], ["Au", "1b", 0.5, 0.5, 0], ["Au", "2g", 0, 0.5, 0.644], ["Bi", "1c", 0.5, 0.5, 0.5], ["Bi", "1d", 0, 0, 0.5], ["Bi", "2g", 0, 0.5, 0.8766]], "relaxed_in": "r²SCAN+rVV10", "starting_structure": "a calculated one from the Alexandria database"}, "ground_state": {"method": "r²SCAN+rVV10", "program": "our DFT code", "energy_above_hull_meV_per_atom": 80, "magnetic_order": "none"}, "run_times": {"this_property": ["Our DFT code, r²SCAN+rVV10 single point with Bader charges (10 atoms, 300 k-points): 67 s on 4 vCPUs (Intel Xeon)."]}}